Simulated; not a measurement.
{"formula": "Tb2Au2In", "space_group": "P4/mbm", "property": "vacancy", "of": {"defect": "Tb vacancy", "charge": 0}, "method": {"name": "r²SCAN supercell, relaxed in a fixed cell", "program": "our DFT code", "known_error": "In 25 pure metals the vacancy's energy was 0.3 eV from the measured one on average and up to 1.1 eV off; no alloy or metallic compound was checked, and of magnetic compounds only two oxides, whose O vacancies were 0.3 and 0.9 eV too high."}, "notes": ["It is in a supercell of 60 atoms that repeats every 11.2 Å.", "Its cell was run without spin, so no moment was looked for.", "The 4f electrons of Tb are held in the core, so their moments are left out, and their number can't change beside a vacancy.", "In the compound the chemical potential of Tb is at most its element's, and wherever it is lower, the vacancy costs less by as much.", "The values leave out spin–orbit coupling.", "The remaining notes are on the crystal's structure and ground state.", "Tb is calculated as trivalent, with its 4f electrons held in the core, so their moment and levels are left out. Its PAW file is pslibrary's, regenerated with an added f projector that was set by agreement with VASP.", "The ground state's values with spin–orbit coupling are our DFT code's without it, plus the changes that VASP finds in r²SCAN, since our DFT code can't add it with our PAW files that hold 4f electrons in the core."], "values": {"formation_energy_with_its_atom_put_in_its_element_eV": 3.14, "the_same_with_no_atom_moved_eV": 3.31, "element_as": "hcp Tb (space group P6_3/mmc; taken without spin, though weak 5d moments would lower that metal by about 20 meV per atom in r²SCAN with 4f frozen)", "change_of_net_moment_without_4f_moments_muB": null}, "structure": {"cell": {"a": 7.932, "c": 3.724}, "sites": [["Tb", "4g", 0.17, 0.67, 0], ["Au", "4h", 0.3718, 0.8718, 0.5], ["In", "2b", 0, 0, 0.5]], "relaxed_in": "r²SCAN", "starting_structure": "a calculated one from the Materials Project"}, "ground_state": {"method": "r²SCAN", "program": "our DFT code", "energy_above_hull_meV_per_atom": 0, "magnetic_order_without_4f_moments": "none"}, "notes_on_the_results": {"notes": ["Relaxing moves the nearest atoms: 6 Au by 0.10 Å inwards on average; 4 In by 0.17 Å inwards.", "A learned potential (PET-OMat) gave DFT its first guess. It also pushed the atoms around this vacancy to look for other minima, and the lowest that it reached in that way led DFT to the same energy as another starting structure."]}, "run_times": {"this_property": ["The learned potential PET-OMat, relaxations of a supercell with a vacancy (59 atoms, 1 defect position): 41 s on 16 vCPUs (AMD EPYC).", "Our DFT code, r²SCAN relaxation in a fixed cell, 3 runs (16 k-points): from 42 s (60 atoms, 4 steps) to 68 s (59 atoms, 4 steps) on 16 vCPUs (AMD EPYC), summing to 2.7 min.", "Our DFT code, r²SCAN single point, 2 runs (10 atoms): 9 s (96 k-points) and 25 s (750 k-points) on 4 vCPUs (AMD EPYC).", "Our DFT code, r²SCAN single point, 3 runs: from 36 s (59 atoms, 16 k-points) to 3.5 min (60 atoms, 5×5×5 k-mesh) on 16 vCPUs (AMD EPYC), summing to 7.1 min.", "Together these used 2.8 vCPU-hours.", "Its runs, timed or not, include those on the perfect crystal, but not any shared ones behind its element's energy."]}}